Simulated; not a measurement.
{"formula": "Ca3SbO6", "space_group": "R-3", "property": "Bader charges", "method": {"name": "r²SCAN, with Bader's analysis of the density", "program": "our DFT code", "known_error": "In our tests on over 100 crystals, our DFT code's and VASP's mean charges of an element differed by 0.01 e in the median, and by about 0.3 e at most, in perchlorates, where our DFT code's match a calculation with all the electrons."}, "notes": ["A Bader charge is not an oxidation state: in a salt it's usually smaller, and in an alloy it also counts how the atoms share the space.", "Our own script averages the atoms' charges, and gives any maximum of the density on a bond between two like atoms of a non-metal or metalloid to those atoms.", "Electrons between the atoms, as in an electride, count as an atom's unless the density has a maximum there.", "The values leave out spin–orbit coupling.", "The remaining notes are on the crystal's structure and ground state.", "Without a U, r²SCAN can turn an insulating oxide or halide with moments into a metal.", "r²SCAN can give a metal moments that are too large, or that the real one lacks, and can choose the wrong order."], "values": {"mean_charges_e": {"Ca": 1.6, "Sb": 3.05, "O": -1.31}, "mean_basin_volumes_Å3": {"Ca": 12.2, "Sb": 8.9, "O": 16.4}}, "structure": {"cell": {"a": 9.488, "c": 11.078}, "sites": [["Ca", "18f", 0.0381, 0.2682, 0.2073], ["Sb", "3a", 0, 0, 0], ["Sb", "3b", 0, 0, 0.5], ["O", "18f", 0.026, 0.1783, 0.8918], ["O", "18f", 0.0288, 0.1906, 0.4045]], "relaxed_in": "r²SCAN", "starting_structure": "a calculated one from the Alexandria database"}, "ground_state": {"method": "r²SCAN", "program": "our DFT code", "energy_above_hull_meV_per_atom": 56, "magnetic_order": "ferromagnetic"}, "run_times": {"this_property": ["Our DFT code, r²SCAN single point with Bader charges (20 atoms, 432 k-points, spin-polarised): 2.0 min on 16 vCPUs (Intel Xeon)."]}}